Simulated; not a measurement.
{"material": "amorphous Sc₂Ti₂O₇ on monolayer MoS₂", "family": "amorphous insulators on monolayer channels", "design": {"channel": "MoS2", "host": "Ti", "guest": "Sc", "share": 0.5, "nitrogen": 0}, "what": "one periodic stack of amorphous Sc₂Ti₂O₇ and monolayer MoS₂, with two interfaces", "formula": "Mo12Sc22Ti22H8O81S24", "method": "A stack is periodic, with one perfect trigonal prismatic sheet of 12 formula units between the two faces of a film of the insulator. The film was melted and quenched alone by the learned potential PET-MAD, with every mass set to 25 u, and four hydrogens on each face, which extra anions balance (two H₂O in an oxide). Restraints kept it within 21 Å, the anions apart, and each hydrogen on an anion near its face. That potential, with D3's dispersion, laid the sheet on the film and set the stack's height. Then r²SCAN+rVV10 relaxed its atoms for up to about eight steps at Γ, and r²SCAN at one other k-point lined up the sheet and the film's middle by the potentials at their atoms. The insulator's edges are medians over 6 cells of the glass alone, which PET-MAD quenched and r²SCAN relaxed. They are from PBE0 with 1/ε∞ of exact exchange, in one snapshot of PET-MAD's zero-point and 300 K vibrations. The sheet is cut from the 2H crystal, as r²SCAN+rVV10 relaxes that. Its edges are the free sheet's in HSE06, each moved as spin–orbit coupling moves r²SCAN's. The code is our DFT code, but for the crystal, the spin–orbit shifts and the glass's ε∞, which are VASP's.", "check_against_measurements": {"summary": "This method failed its check, against 20 barriers for holes by photoemission on MoS₂ and WS₂ of one or more layers. A change of insulator was 1.31 eV off (root mean square), where 0.5 was allowed and predicting no change gives 1.28. The values were 1.0 eV off, and the worst, one each of TiO₂ and ZnO, 2.5 eV. Three changes of channel on silica were 0.95 eV off, against 0.57. Six conduction edges by internal photoemission were from 0.4 eV too low to 1.4 eV too high. These figures are from before hydrogen was tethered to the anions in the melt. The channel's gap, which the barrier for electrons subtracts, is unchecked, as are the density, the permittivity and the bonds.", "properties": {}}, "caveats": ["The barriers rest on the dipoles of the film's faces, which the potential and the assumed amount of hydrogen set, and the standard errors leave that out. The potential feels no long-range field, and nothing keeps a film unpolarised. So a stack's barriers are for the film's middle, between faces whose own can differ by 2 eV. An insulator that is grown on a sheet may meet it quite differently, and its screening of the sheet's gap isn't included.", "A stack has a gap if r²SCAN gives it over 0.3 eV at its one k-point. The others are averaged in, and the mean is unsound if they are the majority.", "By our own rule, a cell is partly crystallised if its cations' strongest Bragg peak is over half a perfect crystal's. Glassy ones have 0.15 to 0.4 of it, and some lie between.", "The hybrid's gaps of these glasses can miss those of real films by about 2 eV either way. Silica's is 9.9 eV against a measured 8.9 (Afanas'ev and Stesmans, 2000).", "The quick quench leaves defects in some films, such as molecules of water, or silicon with under four anions."], "against_photoemission": "This very pair wasn't compared. In the check's TiO₂ on monolayer MoS₂, the barrier for holes is within 0.1 eV of one group's measured value. In the check's TiO₂ on multilayer MoS₂, the barrier for holes is 2.49 eV above one group's measured value. Those two groups' measurements conflict by about 2.5 eV, once the calculated change with thickness is allowed for. This design may miss by another amount.", "this_stack": {"electron_barrier_ev": 1.245, "hole_barrier_ev": 1.752, "r2scan_gap_at_one_k_point_ev": 2.092}, "mean_of_all_stacks": {"electron_barrier_ev": 1.314, "hole_barrier_ev": 1.682, "percent_with_a_gap": 100.0}, "partly_crystallised": false, "strongest_bragg_peak_of_the_cations": 0.228, "closest_pair_across_without_hydrogen": {"atoms": "S–O", "angstrom": 2.79}, "hydrogens_on_no_anion": 0, "oxygens_with_two_or_more_hydrogens": 0, "quench_ps": 15.3, "structure_from_learned_potential": {"lattice_angstrom": [[11.0, 0.0, 0.0], [-5.5, 9.526, 0.0], [0.0, 0.0, 23.81]], "sites_fractional": [["Mo", 0.1364, 0.6728, 0.0577], ["S", 0.8024, 0.3374, 0.9936], ["S", 0.803, 0.3382, 0.1231], ["Mo", 0.3027, 0.0043, 0.0588], ["S", 0.9694, 0.6722, 0.9926], ["S", 0.9702, 0.6727, 0.1234], ["Mo", 0.1364, 0.1711, 0.0588], ["S", 0.8032, 0.838, 0.9936], ["S", 0.8039, 0.8388, 0.1243], ["Mo", 0.3039, 0.5059, 0.0592], ["S", 0.9699, 0.1708, 0.9932], ["S", 0.97, 0.1721, 0.1238], ["Mo", 0.4708, 0.8385, 0.0589], ["S", 0.1381, 0.5054, 0.9934], ["S", 0.1344, 0.5065, 0.1223], ["Mo", 0.4693, 0.3375, 0.0588], ["S", 0.137, 0.005, 0.9935], ["S", 0.1368, 0.005, 0.1244], ["Mo", 0.6373, 0.6721, 0.0591], ["S", 0.303, 0.3392, 0.9941], ["S", 0.303, 0.3387, 0.124], ["Mo", 0.8033, 0.0044, 0.0588], ["S", 0.4711, 0.672, 0.9939], ["S", 0.4709, 0.6723, 0.1246], ["Mo", 0.6355, 0.1703, 0.0589], ["S", 0.305, 0.8394, 0.9932], ["S", 0.3031, 0.8378, 0.1238], ["Mo", 0.8034, 0.5053, 0.0582], ["S", 0.4687, 0.1708, 0.9939], ["S", 0.4684, 0.1703, 0.1241], ["Mo", 0.97, 0.8387, 0.0586], ["S", 0.6359, 0.5049, 0.9935], ["S", 0.6367, 0.5044, 0.1238], ["Mo", 0.9696, 0.3378, 0.058], ["S", 0.6369, 0.0046, 0.9935], ["S", 0.6372, 0.0048, 0.1242], ["O", 0.6943, 0.8968, 0.4934], ["O", 0.129, 0.2673, 0.7092], ["O", 0.1686, 0.6631, 0.442], ["O", 0.4441, 0.8984, 0.4892], ["Ti", 0.0847, 0.3121, 0.3758], ["Sc", 0.281, 0.6506, 0.378], ["O", 0.5255, 0.7518, 0.6976], ["O", 0.4683, 0.6887, 0.4274], ["Sc", 0.1412, 0.4221, 0.6517], ["O", 0.7334, 0.7999, 0.2979], ["Sc", 0.8605, 0.271, 0.5759], ["O", 0.6541, 0.2992, 0.6843], ["Sc", 0.6729, 0.9483, 0.6264], ["Ti", 0.0389, 0.111, 0.5736], ["Ti", 0.7709, 0.5196, 0.4955], ["O", 0.1954, 0.4333, 0.4274], ["Ti", 0.8234, 0.7414, 0.657], ["O", 0.8389, 0.6752, 0.5837], ["Sc", 0.6972, 0.8376, 0.7631], ["O", 0.7255, 0.9426, 0.3849], ["O", 0.9382, 0.2282, 0.2664], ["O", 0.3481, 0.4715, 0.6715], ["Ti", 0.7544, 0.291, 0.4129], ["O", 0.6919, 0.4466, 0.8125], ["Ti", 0.7026, 0.5897, 0.3366], ["Ti", 0.5464, 0.1264, 0.2902], ["O", 0.9653, 0.9993, 0.5025], ["O", 0.6474, 0.1143, 0.5812], ["O", 0.0265, 0.1193, 0.4037], ["O", 0.3719, 0.227, 0.6473], ["Sc", 0.019, 0.0596, 0.7164], ["O", 0.2153, 0.1011, 0.7386], ["O", 0.7537, 0.2127, 0.7729], ["Sc", 0.8594, 0.0943, 0.4594], ["O", 0.446, 0.1009, 0.7893], ["O", 0.6977, 0.5675, 0.2582], ["O", 0.605, 0.0082, 0.2707], ["Ti", 0.516, 0.106, 0.5184], ["O", 0.456, 0.51, 0.5713], ["O", 0.6471, 0.5986, 0.49], ["O", 0.0208, 0.7708, 0.6535], ["Sc", 0.1842, 0.9357, 0.6069], ["O", 0.5292, 0.4592, 0.3645], ["O", 0.1742, 0.7611, 0.3443], ["Ti", 0.9679, 0.6008, 0.5977], ["O", 0.8137, 0.8996, 0.6886], ["O", 0.4193, 0.653, 0.3114], ["O", 0.9051, 0.9822, 0.7884], ["O", 0.2152, 0.4598, 0.2273], ["O", 0.3666, 0.3355, 0.4732], ["O", 0.588, 0.0189, 0.6888], ["O", 0.3764, 0.9884, 0.5697], ["O", 0.6023, 0.2019, 0.3598], ["O", 0.8935, 0.4727, 0.4442], ["Sc", 0.8216, 0.3674, 0.8342], ["Sc", 0.3615, 0.2948, 0.5694], ["Ti", 0.2772, 0.9698, 0.7508], ["O", 0.6188, 0.6507, 0.7956], ["O", 0.0647, 0.0066, 0.2994], ["O", 0.5204, 0.2526, 0.5547], ["Ti", 0.5793, 0.0434, 0.7672], ["Ti", 0.3169, 0.2976, 0.7063], ["Sc", 0.4393, 0.548, 0.4894], ["Ti", 0.7751, 0.4539, 0.2572], ["Sc", 0.0226, 0.6597, 0.7257], ["O", 0.1324, 0.9094, 0.423], ["O", 0.9057, 0.5124, 0.6624], ["O", 0.2089, 0.3008, 0.3222], ["Sc", 0.3207, 0.9711, 0.3854], ["Sc", 0.5141, 0.1429, 0.6382], ["O", 0.6345, 0.2394, 0.8785], ["O", 0.4568, 0.372, 0.7585], ["O", 0.3651, 0.2857, 0.2492], ["O", 0.6336, 0.5781, 0.6724], ["O", 0.1649, 0.2946, 0.5884], ["O", 0.7895, 0.4788, 0.3333], ["O", 0.3498, 0.2619, 0.8804], ["O", 0.64, 0.3675, 0.4471], ["O", 0.4422, 0.7951, 0.6077], ["O", 0.4486, 0.883, 0.3749], ["O", 0.6279, 0.9412, 0.8063], ["O", 0.6843, 0.7739, 0.6001], ["Ti", 0.0528, 0.418, 0.2586], ["Ti", 0.8234, 0.338, 0.7086], ["Sc", 0.9035, 0.9286, 0.3546], ["O", 0.9528, 0.5013, 0.235], ["O", 0.3825, 0.8611, 0.7591], ["O", 0.314, 0.9483, 0.6737], ["O", 0.8524, 0.731, 0.3757], ["Sc", 0.7918, 0.7872, 0.5235], ["Ti", 0.3769, 0.7915, 0.6904], ["O", 0.9764, 0.4252, 0.8854], ["Ti", 0.4627, 0.3025, 0.4192], ["Sc", 0.3552, 0.4652, 0.2782], ["O", 0.9175, 0.2839, 0.6612], ["O", 0.8934, 0.2551, 0.3895], ["Ti", 0.3302, 0.7823, 0.5479], ["Sc", 0.0152, 0.6946, 0.4143], ["O", 0.8379, 0.6774, 0.7312], ["Ti", 0.5121, 0.6188, 0.6367], ["O", 0.3019, 0.6113, 0.523], ["O", 0.1118, 0.4758, 0.3311], ["O", 0.0509, 0.4781, 0.5806], ["O", 0.8623, 0.0791, 0.5904], ["Sc", 0.1626, 0.0792, 0.4596], ["Ti", 0.2391, 0.1446, 0.3045], ["Sc", 0.5776, 0.8527, 0.3193], ["O", 0.1496, 0.7497, 0.5661], ["O", 0.6355, 0.2767, 0.2428], ["O", 0.2981, 0.1612, 0.3788], ["Ti", 0.5642, 0.8736, 0.4411], ["O", 0.2045, 0.634, 0.6863], ["O", 0.8173, 0.4417, 0.5533], ["O", 0.1252, 0.8265, 0.776], ["O", 0.935, 0.4733, 0.7645], ["O", 0.0517, 0.0131, 0.6328], ["O", 0.964, 0.2694, 0.5045], ["O", 0.6844, 0.1437, 0.4637], ["O", 0.4109, 0.1145, 0.4541], ["Sc", 0.0948, 0.4872, 0.4933], ["Ti", 0.6527, 0.5376, 0.7572], ["Sc", 0.4943, 0.2779, 0.8315], ["O", 0.3527, 0.0482, 0.2975], ["O", 0.2063, 0.0949, 0.5435], ["O", 0.9128, 0.6988, 0.4845], ["H", 0.8374, 0.1676, 0.2646], ["H", 0.1622, 0.769, 0.3048], ["H", 0.7481, 0.7796, 0.2598], ["H", 0.4332, 0.2754, 0.2273], ["H", 0.2892, 0.301, 0.8791], ["H", 0.9321, 0.0147, 0.8262], ["H", 0.6089, 0.1586, 0.9017], ["H", 0.0731, 0.4884, 0.8765]]}, "structure_after_r2scan": {"lattice_angstrom": [[11.0, 0.0, 0.0], [-5.5, 9.526, 0.0], [0.0, 0.0, 23.81]], "sites_fractional": [["Mo", 0.1564, 0.7584, 0.0603], ["S", 0.823, 0.4248, 0.995], ["S", 0.8199, 0.4257, 0.1254], ["Mo", 0.3225, 0.0914, 0.0599], ["S", 0.9902, 0.7593, 0.9946], ["S", 0.9893, 0.7577, 0.1261], ["Mo", 0.1569, 0.2587, 0.0608], ["S", 0.8238, 0.9267, 0.9953], ["S", 0.8228, 0.9242, 0.1268], ["Mo", 0.3233, 0.5919, 0.06], ["S", 0.9895, 0.2587, 0.996], ["S", 0.9915, 0.2605, 0.1273], ["Mo", 0.4896, 0.9247, 0.0609], ["S", 0.1552, 0.591, 0.9948], ["S", 0.1581, 0.593, 0.1258], ["Mo", 0.4906, 0.4253, 0.0585], ["S", 0.1552, 0.0914, 0.9949], ["S", 0.1567, 0.0918, 0.1263], ["Mo", 0.6564, 0.7591, 0.0602], ["S", 0.3219, 0.4245, 0.9939], ["S", 0.3272, 0.4261, 0.1243], ["Mo", 0.8241, 0.0923, 0.0617], ["S", 0.4899, 0.7592, 0.9947], ["S", 0.4893, 0.7576, 0.1262], ["Mo", 0.656, 0.2577, 0.0604], ["S", 0.3234, 0.9247, 0.9947], ["S", 0.3228, 0.9254, 0.1261], ["Mo", 0.8228, 0.5925, 0.0598], ["S", 0.4904, 0.257, 0.9942], ["S", 0.489, 0.259, 0.1246], ["Mo", 0.9896, 0.925, 0.0609], ["S", 0.6575, 0.5938, 0.9937], ["S", 0.6553, 0.5913, 0.1251], ["Mo", 0.9896, 0.4258, 0.0611], ["S", 0.6577, 0.0907, 0.9959], ["S", 0.656, 0.0915, 0.1266], ["O", 0.6763, 0.8668, 0.4947], ["O", 0.134, 0.236, 0.7047], ["O", 0.1522, 0.6217, 0.4479], ["O", 0.4264, 0.8762, 0.4921], ["Ti", 0.0643, 0.2723, 0.369], ["Sc", 0.2678, 0.6148, 0.3794], ["O", 0.5315, 0.7314, 0.6861], ["O", 0.4472, 0.6553, 0.4329], ["Sc", 0.1529, 0.3987, 0.6507], ["O", 0.7348, 0.8146, 0.2871], ["Sc", 0.8506, 0.2511, 0.5796], ["O", 0.6664, 0.2879, 0.6746], ["Sc", 0.672, 0.915, 0.6257], ["Ti", 0.0334, 0.1093, 0.5659], ["Ti", 0.7385, 0.4639, 0.4951], ["O", 0.1703, 0.3865, 0.424], ["Ti", 0.8306, 0.7317, 0.6613], ["O", 0.8993, 0.725, 0.5902], ["Sc", 0.7122, 0.815, 0.7639], ["O", 0.7035, 0.9038, 0.3859], ["O", 0.9484, 0.2014, 0.2769], ["O", 0.3567, 0.4457, 0.6743], ["Ti", 0.7406, 0.2595, 0.4052], ["O", 0.6781, 0.4321, 0.8215], ["Ti", 0.6873, 0.5081, 0.35], ["Ti", 0.5246, 0.0978, 0.2841], ["O", 0.9446, 0.9685, 0.4989], ["O", 0.6398, 0.1068, 0.5759], ["O", 0.9998, 0.0785, 0.3987], ["O", 0.3781, 0.205, 0.6423], ["Sc", 0.029, 0.0225, 0.7123], ["O", 0.2298, 0.078, 0.7365], ["O", 0.7546, 0.2088, 0.7687], ["Sc", 0.8377, 0.0584, 0.4562], ["O", 0.4561, 0.0815, 0.7872], ["O", 0.6996, 0.5328, 0.2716], ["O", 0.5695, 0.97, 0.268], ["Ti", 0.514, 0.0907, 0.5148], ["O", 0.4575, 0.4691, 0.5731], ["O", 0.6442, 0.5728, 0.4919], ["O", 0.0284, 0.8278, 0.6835], ["Sc", 0.1778, 0.9312, 0.6111], ["O", 0.4884, 0.4084, 0.3532], ["O", 0.1563, 0.7223, 0.3489], ["Ti", 0.9629, 0.5835, 0.591], ["O", 0.811, 0.883, 0.6855], ["O", 0.4094, 0.6218, 0.3163], ["O", 0.9185, 0.9597, 0.787], ["O", 0.2251, 0.4413, 0.2299], ["O", 0.3616, 0.3201, 0.4684], ["O", 0.602, 0.0051, 0.6865], ["O", 0.3776, 0.0313, 0.5686], ["O", 0.5766, 0.1572, 0.3551], ["O", 0.8683, 0.4191, 0.4517], ["Sc", 0.8133, 0.351, 0.8353], ["Sc", 0.3692, 0.2561, 0.5612], ["Ti", 0.2889, 0.9447, 0.7518], ["O", 0.5836, 0.6245, 0.7943], ["O", 0.0479, 0.9643, 0.2994], ["O", 0.5545, 0.2774, 0.5205], ["Ti", 0.5907, 0.0252, 0.7647], ["Ti", 0.3195, 0.2667, 0.7045], ["Sc", 0.44, 0.5237, 0.4947], ["Ti", 0.7813, 0.4255, 0.2572], ["Sc", 0.9983, 0.6692, 0.7405], ["O", 0.1179, 0.8705, 0.4253], ["O", 0.9263, 0.5524, 0.6638], ["O", 0.1967, 0.2663, 0.3199], ["Sc", 0.306, 0.9388, 0.3821], ["Sc", 0.5139, 0.1098, 0.6408], ["O", 0.6296, 0.214, 0.8784], ["O", 0.458, 0.341, 0.7584], ["O", 0.354, 0.2506, 0.2479], ["O", 0.6473, 0.5518, 0.6747], ["O", 0.165, 0.2901, 0.5818], ["O", 0.7945, 0.4176, 0.3342], ["O", 0.3367, 0.2314, 0.8797], ["O", 0.6422, 0.3783, 0.4196], ["O", 0.4443, 0.8122, 0.6027], ["O", 0.4287, 0.8452, 0.3774], ["O", 0.6522, 0.9332, 0.8033], ["O", 0.6774, 0.7389, 0.5973], ["Ti", 0.0603, 0.3928, 0.2577], ["Ti", 0.8287, 0.341, 0.7079], ["Sc", 0.8765, 0.884, 0.3505], ["O", 0.9606, 0.4776, 0.2351], ["O", 0.3979, 0.8429, 0.7549], ["O", 0.3178, 0.9246, 0.6721], ["O", 0.8238, 0.6816, 0.3754], ["Sc", 0.7929, 0.7618, 0.5243], ["Ti", 0.3808, 0.7704, 0.6841], ["O", 0.969, 0.3968, 0.8842], ["Ti", 0.4416, 0.2655, 0.4165], ["Sc", 0.3631, 0.4345, 0.2857], ["O", 0.9323, 0.2977, 0.6616], ["O", 0.8748, 0.2195, 0.3862], ["Ti", 0.3155, 0.748, 0.5473], ["Sc", 0.0037, 0.6593, 0.4209], ["O", 0.8194, 0.6785, 0.7453], ["Ti", 0.52, 0.5793, 0.6384], ["O", 0.2954, 0.5784, 0.5294], ["O", 0.1061, 0.4501, 0.3305], ["O", 0.0345, 0.4613, 0.5736], ["O", 0.8562, 0.0672, 0.5953], ["Sc", 0.1344, 0.0433, 0.4536], ["Ti", 0.2194, 0.1059, 0.3015], ["Sc", 0.5619, 0.824, 0.3179], ["O", 0.1537, 0.7478, 0.5737], ["O", 0.6437, 0.2523, 0.2402], ["O", 0.2738, 0.1246, 0.3771], ["Ti", 0.5441, 0.8412, 0.4426], ["O", 0.2261, 0.6066, 0.6757], ["O", 0.7941, 0.4302, 0.5632], ["O", 0.1478, 0.8105, 0.7881], ["O", 0.9171, 0.4723, 0.767], ["O", 0.0609, 0.0239, 0.6254], ["O", 0.9486, 0.2268, 0.5078], ["O", 0.6687, 0.1143, 0.4575], ["O", 0.4033, 0.0888, 0.4475], ["Sc", 0.0877, 0.4408, 0.493], ["Ti", 0.636, 0.516, 0.764], ["Sc", 0.4863, 0.2505, 0.8338], ["O", 0.3287, 0.0093, 0.2959], ["O", 0.1903, 0.0846, 0.5342], ["O", 0.8972, 0.6489, 0.4917], ["H", 0.847, 0.1498, 0.2759], ["H", 0.1371, 0.7196, 0.3093], ["H", 0.7453, 0.7634, 0.2564], ["H", 0.3983, 0.2401, 0.2147], ["H", 0.2759, 0.2678, 0.8885], ["H", 0.9364, 0.0171, 0.8198], ["H", 0.6096, 0.1326, 0.9004], ["H", 0.0682, 0.4594, 0.8816]]}, "definitions": "The barrier for holes is the channel's valence edge less the insulator's, and that for electrons is the insulator's conduction edge less the channel's. By our own rule, the glass's valence edge passes over one filled level for every 20 anions, which in oxides usually puts it 0.2 to 0.7 eV under the highest, and with nitrogen can put it further. Its conduction edge passes over up to as many empty levels that are spread over fewer than ten atoms.", "run_times": ["r²SCAN and HSE06 on the channel in our DFT code, 2 runs (3 to 12 atoms): 8 to 30 s each on 16 vCPUs (AMD EPYC, Intel Xeon).", "melt, quench and vibrations of the glass with PET-MAD, 6 runs (110 atoms): 2,311 to 3,301 s each on 4 vCPUs (AMD EPYC).", "r²SCAN relaxation of the glass in our DFT code, 6 runs (110 atoms): 186 to 826 s each on 16 vCPUs (AMD EPYC, Intel Xeon).", "levels of the glass in our DFT code, once with HSE06 and twice with dielectric-dependent PBE0, 6 runs (110 atoms): 238 to 871 s each on 16 vCPUs (AMD EPYC, Intel Xeon).", "melt and quench of the film with PET-MAD, 16 runs (133 atoms): 945 to 2,440 s each on 4 vCPUs (AMD EPYC, Intel Xeon).", "relaxation of the sheet on the film with PET-MAD and D3, 16 runs (169 atoms): 344 to 1,598 s each on 4 vCPUs (AMD EPYC, Intel Xeon).", "r²SCAN+rVV10 relaxation of the stack in our DFT code, 16 runs (169 atoms): 71 to 302 s each on 16 vCPUs (AMD EPYC, Intel Xeon)."]}